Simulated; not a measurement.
{"formula": "Na4WO2N2", "space_group": "P-1", "property": "Bader charges", "method": {"name": "r²SCAN, with Bader's analysis of the density", "program": "our DFT code", "known_error": "In our tests on over 100 crystals, our DFT code's and VASP's mean charges of an element differed by 0.01 e in the median, and by about 0.3 e at most, in perchlorates, where our DFT code's match a calculation with all the electrons."}, "notes": ["A Bader charge is not an oxidation state: in a salt it's usually smaller, and in an alloy it also counts how the atoms share the space.", "Our own script averages the atoms' charges, and gives any maximum of the density on a bond between two like atoms of a non-metal or metalloid to those atoms.", "The values leave out spin–orbit coupling.", "The remaining notes are on the crystal's structure and ground state.", "The gap in r²SCAN is typically 20 to 30% too narrow, by our tests."], "structure": {"cell": {"a": 5.842, "b": 5.866, "c": 8.855, "alpha": 83.34, "beta": 71.7, "gamma": 69.67}, "sites": [["Na", "2i", 0.02, 0.2581, 0.4476], ["Na", "2i", 0.1108, 0.7216, 0.1864], ["Na", "2i", 0.2582, 0.2365, 0.0181], ["Na", "2i", 0.446, 0.2412, 0.5957], ["W", "2i", 0.341, 0.7183, 0.7654], ["O", "2i", 0.1435, 0.5126, 0.8174], ["O", "2i", 0.3484, 0.8417, 0.9485], ["N", "2i", 0.2029, 0.9611, 0.6411], ["N", "2i", 0.3426, 0.4556, 0.3528]], "relaxed_in": "r²SCAN", "starting_structure": "a calculated one from the Alexandria database"}, "values": {"mean_charges_e": {"Na": 0.86, "W": 2.49, "O": -1.34, "N": -1.62}, "mean_basin_volumes_Å3": {"Na": 9.2, "W": 13.2, "O": 19.9, "N": 22.5}}, "ground_state": {"method": "r²SCAN", "program": "our DFT code", "energy_above_hull_meV_per_atom": 0, "magnetic_order": "none"}, "run_times": {"this_property": ["Our DFT code, r²SCAN single point with Bader charges (18 atoms, 168 k-points): 13 s on 16 vCPUs (Intel Xeon)."]}}